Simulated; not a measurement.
{"formula": "C4H14N3O12S2Tb", "space_group": "P-1", "property": "effective masses", "method": {"name": "r²SCAN+rVV10 without spin–orbit coupling or phonons, as the bare bands' conductivity masses, averaged over each edge's carriers at 300 K", "program": "Our DFT code and BoltzTraP2 26.3.1"}, "notes": ["A carrier's mass is the harmonic mean over directions.", "The distance to the next band is the least at one k-point, among the states within 0.1 eV of the edge.", "A density-of-states mass gives the effective density of states at 300 K, and can lie under the conductivity mass where a band isn't parabolic.", "Real 4f levels, which are left out, can lie within the gap, and then take the place of a band edge.", "Values are capped at 50 mₑ. A heavier mass is only rough, and the interpolation's noise can make it far too light.", "Coordinates of k are in the reciprocal axes of the conventional cell.", "The remaining notes are on the crystal's structure and ground state.", "Tb is calculated as trivalent, with its 4f electrons held in the core, so their moment and levels are left out. Its PAW file is pslibrary's, regenerated with an added f projector that was set by agreement with VASP.", "Tb's filled 4f level can really lie above the anions' bands, and narrow the gap greatly.", "The gap in r²SCAN+rVV10 is usually too narrow, unless a real 4f level lies inside it."], "caution": "The crystal's structure or ground state is in some doubt; see the notes after the results.", "values": {"electron_mass_mₑ": "over 50", "electron_masses_by_direction_mₑ": {"at 13° from [110]": 30, "at 12° from [1−10]": "over 50", "normal to the ab plane": "over 50"}, "electron_density_of_states_mass_mₑ": 14, "effective_density_of_conduction_states_at_300_K_per_cm3": 1.4e+21, "conduction_bottom_at": "zone-boundary point k = (0.5, 0, 0)", "distance_to_the_next_conduction_band_eV": 0.01, "hole_mass_mₑ": 8.9, "hole_masses_by_direction_mₑ": {"at 2° from the normal to the bc plane": 4.3, "at 3° from b": 11, "normal to the ab plane": "over 50"}, "hole_density_of_states_mass_mₑ": 6.7, "effective_density_of_valence_states_at_300_K_per_cm3": 4.3e+20, "valence_top_at": "Γ", "distance_to_the_next_valence_band_eV": 0.0}, "structure": {"cell": {"a": 7.885, "b": 7.799, "c": 13.814, "alpha": 74.25, "beta": 84.42, "gamma": 66.16}, "sites": [["N", "2i", 0.0216, 0.0763, 0.1089], ["N", "2i", 0.1141, 0.7931, 0.5963], ["N", "2i", 0.3681, 0.355, 0.869], ["H", "2i", 0.012, 0.6745, 0.1047], ["H", "2i", 0.0658, 0.3118, 0.7112], ["H", "2i", 0.0665, 0.4333, 0.3404], ["H", "2i", 0.1101, 0.4154, 0.157], ["H", "2i", 0.103, 0.6121, 0.3853], ["H", "2i", 0.2365, 0.5322, 0.068], ["H", "2i", 0.2294, 0.2685, 0.5], ["H", "2i", 0.2857, 0.8219, 0.3906], ["H", "2i", 0.3075, -0.0311, 0.2703], ["H", "2i", 0.2786, 0.4022, 0.5735], ["H", "2i", 0.3983, 0.9438, 0.9078], ["H", "2i", 0.4247, 0.3333, 0.47], ["H", "2i", 0.4732, 0.7221, 0.3091], ["H", "2i", 0.4672, 0.7285, 0.9717], ["Tb", "2i", 0.2958, 0.7589, 0.7764], ["C", "2i", 0.0669, 0.5783, 0.3206], ["C", "2i", 0.1384, 0.5459, 0.1294], ["C", "2i", 0.3372, 0.2936, 0.5304], ["C", "2i", 0.3832, 0.8508, 0.3334], ["O", "2i", 0.0473, 0.0286, 0.8268], ["O", "2i", 0.0248, 0.8321, 0.6744], ["O", "2i", 0.055, 0.7425, 0.8967], ["O", "2i", 0.0387, 0.7921, 0.5232], ["O", "2i", 0.1514, 0.0084, 0.0566], ["O", "2i", 0.2852, 0.4451, 0.7849], ["O", "2i", 0.2871, 0.7517, 0.599], ["O", "2i", 0.3413, 0.0328, 0.6952], ["O", "2i", 0.3944, 0.1871, 0.9096], ["O", "2i", 0.4233, 0.813, 0.9051], ["O", "2i", 0.4027, 0.3851, 0.2688], ["O", "2i", 0.4246, 0.4513, 0.9103], ["S", "2i", 0.241, 0.5803, 0.2281], ["S", "2i", 0.476, 0.068, 0.6124]], "relaxed_in": "r²SCAN+rVV10", "starting_structure": "a measured one from the Crystallography Open Database"}, "ground_state": {"method": "r²SCAN+rVV10", "program": "our DFT code", "energy_above_hull_meV_per_atom": 503, "magnetic_order_without_4f_moments": "none"}, "notes_on_the_results": {"notes": ["Electrons, whose edge lies at the zone-boundary point k = (0.5, 0, 0): 30.1 mₑ at 13° from [110], 60 at 12° from [1−10] and 1700 normal to the ab plane, with a harmonic mean of 59. Their density-of-states mass, with all bands and valleys, is 14.5 mₑ. At the edge's own wavevector, the next band lies 0.09 eV higher. Among the states within 0.1 eV of the edge, that vertical distance falls to about 0.01 eV.", "Holes, whose edge lies at Γ: 4.28 mₑ at 2° from the normal to the bc plane, 10.6 at 3° from b and 99 normal to the ab plane, with a harmonic mean of 8.87. Their density-of-states mass, with all bands and valleys, is 6.66 mₑ. At the edge's own wavevector, the next band lies 0.12 eV lower. Among the states within 0.1 eV of the edge, that vertical distance falls to zero.", "The remaining notes are on the crystal's structure and ground state.", "The crystal's relaxation moved far from the starting structure."], "on_the_method": {"known_error": "We have no test on crystals of molecules or on bands as narrow as its electrons' and holes', whose masses depend strongly on the functional, and whose real carriers often hop as small polarons."}}, "run_times": {"this_property": ["Our DFT code, r²SCAN+rVV10 single point with band energies, 4 runs (72 atoms, 18 k-points): from 35 s (bands at 46 k-points) to 3.2 min (bands at 320 k-points) on 16 vCPUs (Intel Xeon), summing to 8.0 min.", "BoltzTraP2, band interpolation and Boltzmann transport (72 atoms, 8 bands, 274 irreducible k-points): 3 s on 4 vCPUs (Intel Xeon).", "Together these used 2.1 vCPU-hours."]}}